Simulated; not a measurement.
{"formula": "NiPt", "space_group": "P-6m2", "property": "electric field gradients and quadrupole couplings", "method": {"name": "r²SCAN", "program": "our DFT code", "known_error": "These runs use our DFT code's usual PAW data, as the ground state did."}, "notes": ["The gradients are for atoms at rest. Vzz is the tensor's principal value of largest size. A coupling is the size of eQVzz/h, for the isotope's tabulated quadrupole moment Q (Stone, IAEA, INDC(NDS)-0833, 2021).", "Spin–orbit coupling is left out, which can move the gradients at and beside Pt. In our tests it moved some heavy elements' by next to nothing, and Bi's in Bi₂Se₃ by over half.", "We haven't compared a gradient at Pt with measurement, so the known error doesn't cover it.", "The gradients are those of the magnetic state, whose order, uneven filling of the orbitals or slight distortion can give a site a gradient or an asymmetry that the structure's symmetry forbids. Where it makes a site's atoms differ, the largest is given. An NQR line leaves out the hyperfine field of that order, which would split it.", "The remaining notes are on the crystal's structure and ground state.", "r²SCAN can give a metal moments that are too large, or that the real one lacks, and can choose the wrong order."], "caution": "Some of these results are doubtful; see the notes after them.", "structure": {"cell": {"a": 2.72, "c": 4.159}, "sites": [["Ni", "1a", 0, 0, 0], ["Pt", "1d", "1/3", "2/3", 0.5]], "relaxed_in": "r²SCAN", "starting_structure": "a calculated one from the Open Quantum Materials Database"}, "values": {"sites": {"Ni": {"Vzz_1e21_V_per_m2": 3.9, "asymmetry": 0.0, "isotope": "61Ni", "quadrupole_coupling_size_MHz": 15.3, "highest_NQR_line_MHz": 7.64}, "Pt": {"Vzz_1e21_V_per_m2": 6.44, "asymmetry": 0.0, "Vzz_axis": "along c"}}}, "ground_state": {"method": "r²SCAN", "program": "our DFT code", "energy_above_hull_meV_per_atom": 103, "magnetic_order": "ferromagnetic"}, "notes_on_the_results": {"notes": ["By Löwdin's projections in our DFT code, Pt's d orbitals hold 9.00 electrons, and dxy + dx²−y² − (dxz + dyz)/2 − dz² is −0.07, with z along the axis of Vzz. These counts move charge from anions to cations, so they compare only between sites with like neighbours, and to about 0.03 electron. A positive imbalance makes Vzz more positive, but uneven p orbitals, which aren't counted, often outweigh it.", "The gradient at Pt is what is left of large parts that cancel.", "The gradient at Ni is less sure than the known error says. In our repeats of gradients over 0.3 × 10²¹ V/m² that passed our other checks, our DFT code's and VASP's sizes differed by over a quarter at 17 of 48 sites of Ni, against 4% of the sites of most other elements.", "At Ni, a coarser mesh of k-points may change the gradient by up to a quarter, or by 0.04 × 10²¹ V/m² where it is small.", "The remaining notes are on the crystal's structure and ground state.", "The crystal lies 103 meV per atom above another structure of this formula, one from the Materials Project in space group P4/mmm."]}, "run_times": {"this_property": ["Our DFT code, r²SCAN single point with electric field gradients (2 atoms, 45,387 k-points, spin-polarised): 4.8 min on 4 vCPUs (Intel Xeon).", "Our DFT code, r²SCAN single point with electric field gradients on a coarser k-mesh as a check (2 atoms, 18,000 k-points, spin-polarised): 41 s on 4 vCPUs (Intel Xeon).", "Our DFT code, r²SCAN single point (2 atoms, 9,216 k-points, spin-polarised): 64 s on 4 vCPUs (Intel Xeon).", "Together these used 26 vCPU-minutes."]}}